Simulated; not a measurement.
{"formula": "La4AgSn8", "space_group": "Pmm2", "property": "Mössbauer parameters", "of": {"nucleus": "119Sn"}, "method": {"name": "r²SCAN", "program": "dft", "known_error": "In our tests its isomer shifts missed 27 measured ones by 0.12 mm/s on average, and its splittings were typically a quarter off, and too large for tin(II)."}, "notes": ["The parameters are for atoms at rest. Velocities are for the γ ray of 23.87 keV. The splitting has the sign of eQVzz, for the excited level's tabulated quadrupole moment Q of −132 mb (Stone, IAEA, INDC(NDS)-0833, 2021). A site's number counts its element's sites in the structure's order.", "The isomer shift is against CaSnO₃ or SnO₂, from the density at the nucleus by a straight line that is fitted to the measured shifts of 27 sites. How well it ranks similar crystals hasn't been tested.", "Spin–orbit coupling is left out, which can move the gradients at and beside Sn. In our tests it moved some heavy elements' by next to nothing, and Bi's in Bi₂Se₃ by over half."], "values": {"sites": {"Sn1": {"isomer_shift_mm_per_s": 2.24, "quadrupole_splitting_mm_per_s": 1.94, "Vzz_1e21_V_per_m2": -23.4, "asymmetry": 0.08, "Vzz_axis": "along c"}, "Sn2": {"isomer_shift_mm_per_s": 1.81, "quadrupole_splitting_mm_per_s": 0.81, "Vzz_1e21_V_per_m2": -9.74, "asymmetry": 0.11, "Vzz_axis": "along b"}, "Sn3": {"isomer_shift_mm_per_s": 2.19, "quadrupole_splitting_mm_per_s": 1.46, "Vzz_1e21_V_per_m2": -16.4, "asymmetry": 0.66, "Vzz_axis": "along b"}, "Sn4": {"isomer_shift_mm_per_s": 2.19, "quadrupole_splitting_mm_per_s": 1.76, "Vzz_1e21_V_per_m2": -20.8, "asymmetry": 0.38, "Vzz_axis": "along c"}, "Sn5": {"isomer_shift_mm_per_s": 2.27, "quadrupole_splitting_mm_per_s": 1.7, "Vzz_1e21_V_per_m2": -19.8, "asymmetry": 0.47, "Vzz_axis": "along b"}, "Sn6": {"isomer_shift_mm_per_s": 2.17, "quadrupole_splitting_mm_per_s": 1.85, "Vzz_1e21_V_per_m2": -20.9, "asymmetry": 0.66, "Vzz_axis": "along c"}, "Sn7": {"isomer_shift_mm_per_s": 2.12, "quadrupole_splitting_mm_per_s": 1.25, "Vzz_1e21_V_per_m2": -14.3, "asymmetry": 0.55, "Vzz_axis": "along b"}, "Sn8": {"isomer_shift_mm_per_s": 2.24, "quadrupole_splitting_mm_per_s": 2.01, "Vzz_1e21_V_per_m2": -24.2, "asymmetry": 0.07, "Vzz_axis": "along c"}}, "mean_isomer_shift_mm_per_s": 2.15}, "structure": {"cell": {"a": 4.458, "b": 4.558, "c": 18.633}, "sites": [["La", "1a", 0, 0, 0], ["La", "1b", 0, 0.5, 0.485], ["La", "1c", 0.5, 0, 0.2046], ["La", "1d", 0.5, 0.5, 0.6964], ["Ag", "1a", 0, 0, 0.7711], ["Sn", "1a", 0, 0, 0.3485], ["Sn", "1a", 0, 0, 0.6278], ["Sn", "1b", 0, 0.5, 0.1555], ["Sn", "1b", 0, 0.5, 0.8614], ["Sn", "1c", 0.5, 0, 0.5301], ["Sn", "1c", 0.5, 0, 0.8614], ["Sn", "1d", 0.5, 0.5, 0.0547], ["Sn", "1d", 0.5, 0.5, 0.3411]], "relaxed_in": "r²SCAN", "starting_structure": "a calculated one from the Alexandria database"}, "ground_state": {"method": "r²SCAN", "program": "dft", "energy_above_hull_meV_per_atom": 24, "magnetic_order": "none"}, "notes_on_the_results": {"notes": ["By Löwdin's projections, Sn1's valence shell holds 1.48 s and 2.62 p electrons, of which the p orbital along the axis of Vzz holds 1.07 electrons, and the two across it 0.77 each on average; Sn6's valence shell holds 1.49 s and 2.81 p electrons, of which the p orbital along the axis of Vzz holds 1.14 electrons, and the two across it 0.84 each on average; Sn8's valence shell holds 1.48 s and 2.63 p electrons, of which the p orbital along the axis of Vzz holds 1.08 electrons, and the two across it 0.77 each on average. These counts move charge from anions to cations, so they compare only between sites with like neighbours, and to about 0.03 electron. In our tests such counts followed large changes of a gradient, but not always those of about 10%. In a few test crystals an s electron was worth about +3.6 mm/s of shift, and a p electron −0.4."]}, "run_times": {"this_property": ["r²SCAN single point with electric field gradients, 2 runs (13 atoms): 22 s (252 k-points) and 31 s (504 k-points) on 16 vCPUs (AMD EPYC).", "r²SCAN single point (13 atoms, 252 k-points): 30 s on 16 vCPUs (AMD EPYC).", "Together these used 22 vCPU-minutes."]}}